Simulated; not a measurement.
{"formula": "MgHgSe2", "space_group": "P-4m2", "property": "doping limits", "method": {"name": "r²SCAN+rVV10 supercells of the charged native defects, at one k-point, corrected for their size, and set against HSE06's band edges", "program": "VASP 6.6.1, with our DFT code for the band edges and the permittivity, and pydefect 0.10.1 for the correction", "known_error": "Where two crystals' limits differed by 0.75 eV or more, the one with the lower value had reached the higher measured carrier density in 26 of 26 p-type pairs, mostly against three oxides, and 36 of 47 n-type ones, and in wide gaps the limits can be too hopeful by 0.7 eV or more."}, "notes": ["The limits are from vacancies of Mg, Hg and Se; interstitial Mg, Hg and Se; the antisites Se on Mg, Se on Hg, Mg on Se and Hg on Se. Net charges are in brackets, with any spin. With its electrons paired, each is taken at its usual charges, or, if it has none, at growing charges of both signs, up to one that is too great for it, and beyond 4 only as far as its ions' full charges lead. Unpaired electrons are tried where one of those states has a level for them. A listed state needn't be the defect's stable one anywhere in the gap, and at a high charge may include carriers that the host traps beside it. The supercell has 48 atoms, and its images lie 11.3 Å apart. There, at one mean-value k-point, away from Γ, VASP relaxed 51 defect structures with PBEsol, and then, with r²SCAN+rVV10, each defect's best at each charge that it held. A relaxation stops, often at its first step in the second functional, once it is predicted to gain under 4 meV more in the first or 8 meV in the second, and that gain is counted. One that runs out of steps may have up to 50 meV left. The size correction (after Kumagai and Oba) uses a static permittivity of 10.6 to 14.7 by axis.", "A limit is the Fermi level at which the first of these native defects costs nothing, and says nothing of whether a dopant dissolves or is shallow.", "The remaining notes are on the crystal's structure and ground state.", "Without spin–orbit coupling, a narrow gap in r²SCAN+rVV10 of a compound of Sb, Te, Hg or Tl can be too wide as well as too narrow."], "caution": "Some of these results are doubtful; see the notes after them.", "values": {"host_band_gap_eV": 1.51, "p_type_limit_above_valence_band_eV": 0.19, "n_type_limit_below_conduction_band_eV": -0.34, "growth_for_these_limits": "the best for each doping"}, "structure": {"cell": {"a": 4.298, "c": 5.941}, "sites": [["Mg", "1a", 0, 0, 0], ["Hg", "1c", 0.5, 0.5, 0.5], ["Se", "2g", 0, 0.5, 0.2355]], "relaxed_in": "r²SCAN+rVV10", "starting_structure": "a guess, made by putting other elements into a structure that a learned potential had relaxed, and scaling its cell"}, "ground_state": {"method": "r²SCAN+rVV10", "program": "our DFT code", "energy_above_hull_meV_per_atom": 37, "magnetic_order": "none"}, "notes_on_the_results": {"notes": ["Aligned by the mean electrostatic potential, HSE06's valence-band top lies 0.28 eV below r²SCAN+rVV10's, and its conduction-band bottom 0.21 eV above r²SCAN+rVV10's, whose gap is 1.02 eV with the supercell's settings. These values leave out spin–orbit coupling, which narrows the ground state's gap by 0.10 eV. The chemical potentials are bounded by the crystal's competing phases, calculated in our DFT code with r²SCAN+rVV10 at 0 K. Any lower form of its own formula is ignored. These energies put the crystal 37 meV per atom above its competing phases of other formulas, so it is taken as level with them, which narrows the chemical potentials' range or fixes them.", "p-type limit: 0.19 eV, counted from the valence-band top into the gap. With the Fermi level there, interstitial Mg (2+) costs nothing. By HSE06's edges that is too near the edge to tell whether p-type doping is hindered. This is with chemical potentials, counted from the elements at 0 K, of −2.88 eV for Mg, −0.44 eV for Hg and −0.07 eV for Se, in equilibrium with solid HgSe from the Materials Project, solid MgSe from the Materials Project and solid MgSe₂ from the Materials Project.", "In that growth, with the Fermi level at the valence-band top, the formation energies, in the order in which the donors would pin it, are −0.38 eV for interstitial Mg (2+), −0.19 eV for interstitial Hg (2+), 0.50 eV for Se on Mg (2+), 0.59 eV for the Se vacancy (2+), 0.64 eV for Se on Hg (2+), 0.68 eV for Hg on Se (2+), 1.57 eV for Mg on Se (4+), 0.96 eV for Se on Mg (+, spin 1/2), 2.01 eV for Mg on Se (2+), 1.02 eV for Se on Hg (+, spin 1/2), 2.18 eV for Hg on Se (+, spin 1/2) and 3.30 eV for Mg on Se (+, spin 1/2). Interstitial Mg (2+) has 4 Se at 2.56 Å.", "n-type limit: −0.34 eV, counted from the conduction-band bottom into the gap, and so inside the band. Only with the Fermi level there would the Mg vacancy (2−) cost nothing. This is with chemical potentials, counted from the elements at 0 K, of −2.44 eV for Mg, 0.00 eV for Hg and −0.51 eV for Se, in equilibrium with elemental Hg, solid HgSe from the Materials Project and solid MgSe from the Materials Project.", "In that growth, with the Fermi level at the conduction-band bottom, the formation energies, in the order in which the acceptors would pin it, are 0.67 eV for the Mg vacancy (2−), 0.89 eV for the Hg vacancy (2−), 2.01 eV for the Se vacancy (2−), 2.42 eV for Se on Mg (2−), 3.23 eV for Hg on Se (2−), 3.26 eV for interstitial Se (2−), 2.01 eV for the Hg vacancy (−, spin 1/2), 2.04 eV for the Se vacancy (−, spin 1/2), 4.45 eV for Mg on Se (2−), 2.29 eV for Se on Mg (−, spin 1/2), 3.02 eV for Hg on Se (−, spin 1/2), 3.20 eV for interstitial Se (−, spin 1/2) and 4.36 eV for Mg on Se (−, spin 1/2). Where a defect costs more at a greater charge, by these energies it never takes that charge with the Fermi level in the gap. For a lower form of interstitial Se (2−), Mg on Se (4−) and Hg on Se (4−) there is only a rough estimate from PBEsol, by which each would pin the Fermi level later. Around the Mg vacancy (2−), its 4 nearest Se (at first 2.56 Å away) move about 0.25 Å inwards.", "Se on Mg (4+), Se on Mg (3+), Se on Hg (4+), Se on Hg (3+), Hg on Se (4+), Hg on Se (3+) and the Mg vacancy (−) are left out, since each doesn't hold that charge here, and takes electrons from the valence band or from distant atoms. Se on Mg (4−) and Se on Mg (3−) are left out, since each doesn't hold that charge here, and gives electrons to the conduction band or to distant atoms. Whether a defect holds a charge was tested only in PBEsol or r²SCAN, so a state that is left out might be held with the Fermi level between r²SCAN's band edge and HSE06's. Both limits lie beyond r²SCAN's own band edges, so such a state could pin the Fermi level sooner. A hole or an electron in a wide orbital that is made of a band's own states is taken to move with that band's edge from r²SCAN to HSE06. The formation energies above include that change, which is 0.28 eV for the Hg vacancy (−, spin 1/2) and 0.21 eV for Hg on Se (−, spin 1/2).", "Another form of this crystal is 2 meV per atom lower, so this one may be unstable to a distortion that this supercell can't hold."]}, "run_times": {"this_property": ["Our DFT code, r²SCAN single point, 2 runs (4 atoms): 6 s (96 k-points) and 11 s (360 k-points) on 4 vCPUs (AMD EPYC).", "Our DFT code, r²SCAN single point with band energies, 2 runs (4 atoms, 96 k-points): 6 s (bands at 3 k-points) and 12 s (bands at 78 k-points) on 4 vCPUs (AMD EPYC).", "Our DFT code, HSE06 single point with band energies (4 atoms, 245 k-points, bands at 3 k-points): 43 s on 16 vCPUs (AMD EPYC).", "Our DFT code, r²SCAN single point with band energies (4 atoms, 245 k-points, bands at 4 k-points): 6 s on 4 vCPUs (AMD EPYC).", "Our DFT code, r²SCAN DFPT Γ-point phonons, permittivity and Born charges with their ground state (4 atoms, 192 k-points, 800-point k-mesh for the density and further k-points of its own for the field's response): 79 s on 4 vCPUs (AMD EPYC).", "Our DFT code, r²SCAN DFPT Γ-point phonons with their ground state (4 atoms, 768 k-points): 23 s on 16 vCPUs (AMD EPYC).", "pydefect, finite-size charge corrections, 76 runs: 2 to 4 s each on 4 vCPUs, summing to 3.0 min.", "Its runs, timed or not, include those on the perfect crystal, and any on an element, but not those behind its hull of competing phases."]}}